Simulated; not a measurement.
{"step": "HF* → F* + H*", "face": "θ-CuAl₂(101)", "about": "Part of a network of reactions for the thermal atomic layer deposition of CuAl2 on itself. The slab was cut from the crystal at rev-vdW-DF2's lattice (a = 6.044, c = 4.870 Å), and is 6.3 Å thick, with its lowest 42% of atoms held and Al and Cu outermost. In rev-vdW-DF2 its surface energy is 20% above that of the lowest face that was tried, (001), at chemical potentials midway between those of the film's equilibria with its two neighbouring solids. In rev-vdW-DF2's tests of this slab with Cl, CO and an adatom, a finer k-mesh than the energies' moved an energy of adsorption by up to 0.03 eV (2.5%), a wider cell (where the site was the same) by 0.01 eV (1.1%), and more held layers by 0.11 eV (10.4%), where the percentages are of those energies' mean size. By rev-vdW-DF2's static energies this ending would take up more Al even at the film's Al-poor limit, so a lone fragment here binds to a face that would probably be partly covered. The film is taken to be this form of the crystal, though it may grow in another, or be amorphous.", "method": "Plane-wave PAW DFT in our DFT code. rev-vdW-DF2 made the structures and vibrations, from starts that learned potentials proposed, and r²SCAN+rVV10, optB88-vdW and RPBE are single points on those structures. optB88-vdW is close kin to rev-vdW-DF2, so their agreement shows little, and RPBE has no dispersion, so it binds large fragments too weakly. A star marks what is adsorbed. Each fragment is alone in its cell on a clean face, where a film that grows is crowded and rough. Energies are electronic, with no zero-point energy unless they say so. The slab is Al48Cu24, with its lowest 30 atoms held, in a cell of 1.41 nm² by 22.5 Å, with a dipole correction. Its k-mesh is 2×2 shifted for structures and 3×3 shifted for energies, which are extrapolated from a Gaussian smearing of 0.2 eV. Each energy had a search for lower electronic states. rev-vdW-DF2's also tested for a magnet, and the other methods have spin only where it found one. Wavenumbers are with the slab held still, so by the reduced mass the stretch of a bond to one of its atoms is too low, by up to about half where that atom is much the lighter. Reactants and products are each at their lowest found, and apart, from runs that aren't among those timed here. Free molecules and solids were relaxed in rev-vdW-DF2 too, in cells and meshes of their own, and each method has one cutoff for them and the slab. Atoms count as bonded within 1.22 times the sum of their covalent radii plus 0.1 Å, and hollows of different stacking aren't told apart.", "search": "The learned potential PET-MAD began 18 scans and 40 guesses with the bonds half made, and refined the lowest, which it also tried at 24 other places. Another learned potential climbed from 32 copies of the lowest tops. DFT tried 3 of the lowest paths, and a lower one may exist. Moves between sites and conformers are taken to be faster than the step. One calculator jumped between all these structures, which is the likely cause of any warning on its trajectory's energy.", "known_errors": ["Against 15 barriers of small molecules on Ru, Rh, Ir and NiAl, derived from measurements (three are those of functionals that match molecular beams, one of them RPBE), the mean absolute error was 0.41 eV (46% of the mean size) in rev-vdW-DF2, 0.50 (55%) in r²SCAN+rVV10, 0.35 (39%) in optB88-vdW and 0.16 (18%) in RPBE. On average rev-vdW-DF2 put the 7 from the gas 0.56 eV (77%) too low, the 5 splittings on the surface 0.29 eV (31%) too low and the 3 recombinations 0.28 eV (22%) too high. In rev-vdW-DF2, 29 differences between them of over 0.2 eV (0.87 on average) were 58% off, and 86% had the right sign. So rev-vdW-DF2 missed our pass mark (0.2 eV and 25%, with differences under 50% off and 85% right in sign). RPBE met it. Trends between faces are barely tested. No measured case had a halogen, a precursor or a large ligand, or was on Mo or a silicide.", "A random 162 steps were searched again on PET-MAD alone, about three times as hard and from another seed. In rev-vdW-DF2 its top was over 0.1 eV lower (about 14% of a typical barrier) in 24, and that much higher in 11. Only 10 of the lower ones were converged saddles that lead to the products, and those were at most 0.5 eV lower.", "As a test of the program alone, VASP made r²SCAN+rVV10 single points on the same structures for 1099 steps of smaller fragments without spin. Its barriers differed from our DFT code's by a mean 0.004 eV (0.6% of their mean size), and by at most 0.03."], "outcome": "The top is a saddle that was converged on DFT's forces, with a negative curvature along its mode. DFT relaxations from its two sides gave the structures before and after it. Those could stop at 0.05 eV/Å, so either may be a shelf and no true minimum.", "top_above_the_reactants_eV": {"rev-vdW-DF2": 0.03, "r²SCAN+rVV10": 0.03, "optB88-vdW": 0.04, "RPBE": 0.14, "range": "0.11 eV, of values near zero (0.01 eV without RPBE)"}, "top_above_the_free_molecule_eV": {"rev-vdW-DF2": -0.23, "r²SCAN+rVV10": -0.24, "optB88-vdW": -0.23, "RPBE": 0.08, "range": "0.32 eV, 164% of their mean size (0.01 eV without RPBE)", "signs": "differ, but only by RPBE's"}, "reaction_energy_eV": {"rev-vdW-DF2": -1.54, "r²SCAN+rVV10": -1.84, "optB88-vdW": -1.62, "RPBE": -1.45, "range": "0.39 eV, 24% of their mean size (0.30 eV without RPBE)", "signs": "agree"}, "rates": {"about": "By transition-state theory, at kT/h over the highest in free energy of the top and the two sides, with no tunnelling, diffusion or count of equivalent paths. Where two fragments meet, a constant is per site, and is to be multiplied by both coverages. The adsorbate's atoms vibrate harmonically on a rigid slab, with imaginary modes and those under 50 cm⁻¹ raised to that, which understates the entropy of what is loosely bound.", "°C": [200, 300, 400], "forward": {"rev-vdW-DF2_zero_point_change_to_the_top_eV": -0.13, "rev-vdW-DF2_prefactor_over_the_top_at_300_°C_per_s": "3.9e+11", "log10_rate_constant_per_s": {"rev-vdW-DF2": [12.7, 12.5, 12.4], "r²SCAN+rVV10": [12.7, 12.5, 12.3], "optB88-vdW": [12.5, 12.4, 12.2], "RPBE": [11.5, 11.5, 11.5], "range": [1.2, 1.0, 0.9], "range_without_RPBE": [0.2, 0.1, 0.2]}}, "backward": {"rev-vdW-DF2_zero_point_change_to_the_top_eV": -0.07, "rev-vdW-DF2_prefactor_over_the_top_at_300_°C_per_s": "3.1e+12", "log10_rate_constant_per_s": {"rev-vdW-DF2": [-3.4, -0.6, 1.4], "r²SCAN+rVV10": [-6.7, -3.3, -0.9], "optB88-vdW": [-4.5, -1.5, 0.6], "RPBE": [-3.7, -0.8, 1.2], "range": [3.3, 2.7, 2.3], "range_without_RPBE": [3.3, 2.7, 2.3]}}, "from_the_gas": {"about": "Of an ideal gas that is trapped at every collision, and then either leaves or takes this step, on 15 sites a nm².", "collisions_per_site_and_s_at_10_Pa": [18000.0, 16000.0, 15000.0], "log10_chance_per_collision": {"rev-vdW-DF2": [0.0, -0.1, -0.2], "r²SCAN+rVV10": [0.0, -0.1, -0.2], "optB88-vdW": [0.0, -0.1, -0.2], "RPBE": [-2.2, -2.2, -2.1], "range": [2.2, 2.1, 1.9], "range_without_RPBE": [0.0, 0.0, 0.0]}}}, "in_rev-vdW-DF2": {"apart": {"HF*": "no bond to the slab", "F*": "F to 1 Al", "H*": "H to 1 Al and 1 Cu"}, "along_the_path": {"before": {"eV_against_the_top_on_the_structures_mesh": -0.04, "parting_F1–H2_Å": 0.98, "bonded": "F to 1 Al"}, "top": {"eV_against_the_top_on_the_structures_mesh": 0.0, "parting_F1–H2_Å": 1.13, "bonded": "F to 1 Al"}, "after": {"eV_against_the_top_on_the_structures_mesh": -1.5, "parting_F1–H2_Å": 4.24, "bonded": "F to 1 Al; H to 1 Al and 1 Cu"}}, "at_the_top": {"bonds_to_the_slab_Å": {"F1–Al(s)": [1.95]}, "own_bonds_Å": {"F1–H2": 1.13}, "bader_charge_e": -0.43, "bader_charges_e": {"F1": -0.83, "H2": 0.4}, "work_function_eV": {"clean": 4.6, "with_it": 4.63}, "largest_move_of_a_slab_atom_Å": 0.54, "wavenumbers_cm-1": "421i 119 227 465 605 798", "structure_Å": "F1 0.00 0.00 1.35; H2 0.92 0.39 0.83; Al(s) -1.32 -0.68 0.09"}}, "notes": ["No barrier was sought between the gas and its adsorbed state."], "run_times": ["a search for a fragment's poses with the learned potential PET-MAD (74 atoms): 133 s on 16 vCPUs (AMD EPYC).", "a search for a step's saddles with the learned potential PET-MAD (74 atoms): 980 s on 16 vCPUs (Intel Xeon).", "rev-vdW-DF2 search for a saddle and its ends in our DFT code, with the learned potential PET-MAD choosing the steps (74 atoms): 383 s on 16 vCPUs (AMD EPYC).", "rev-vdW-DF2 relaxation of a slab in our DFT code (72 atoms): 53 s on 16 vCPUs (Intel Xeon).", "rev-vdW-DF2 single point on a slab in our DFT code, with a search for lower electronic states, 3 runs (72 to 74 atoms): 18 to 276 s each on 16 vCPUs (AMD EPYC, Intel Xeon).", "r²SCAN+rVV10 single point on a slab in our DFT code, with a search for lower electronic states, 2 runs (72 to 74 atoms): 116 to 152 s each on 16 vCPUs (AMD EPYC, Intel Xeon).", "optB88-vdW single point on a slab in our DFT code, with a search for lower electronic states, 2 runs (72 to 74 atoms): 28 to 37 s each on 16 vCPUs (AMD EPYC).", "RPBE single point on a slab in our DFT code, with a search for lower electronic states, 2 runs (72 to 74 atoms): 21 to 44 s each on 16 vCPUs (AMD EPYC).", "searches for saddles and their ends with a learned potential, and not DFT (74 atoms): 27 s on one shared H100.", "rev-vdW-DF2 force constants of an adsorbate by finite differences in our DFT code (74 atoms): 194 s on 16 vCPUs (AMD EPYC)."]}